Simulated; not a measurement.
{"formula": "Ta5Ru6Pd", "space_group": "Immm", "property": "optical response and colour of a metal", "method": {"name": "r²SCAN", "program": "dft", "known_error": "In our tests on 21 metals, its reflectance near 633 nm missed the measured one by 4 percentage points in the median, but by 19 to 28 in copper, TiN and AuAl₂, and in an earlier test by 38 in VN."}, "notes": ["The spectrum is that of independent particles, without local fields or spin–orbit coupling. The free electrons' damping isn't calculated, but taken as 0.1 eV. The transitions between bands are smeared by 0.1 eV, and their lifetimes, which would smooth peaks and dips, are left out.", "A reflectance is a flat surface's at normal incidence, and the colour is that of its mirror reflection in daylight. They and ε are means over polarisations. The film is free-standing and has that mean ε, and the sunlight is AM1.5G. The sphere is far smaller than the wavelength, and a value for a range is a mean over photon energy.", "The lowest plasmon is taken as the first energy at which ε₁ rises through zero with an ε₂ under 2, or under 5 if that zero is sharp. The strongest peak of energy loss can lie far higher. Over 8 eV ε₁ often grazes zero, so the plasmon can be many eV wide, and another zero could have counted. Its energy hasn't been tested against measurement."], "values": {"unscreened_plasma_energy_of_free_electrons_eV": 2.48, "least_unscreened_plasma_energy_over_polarisations_eV": 2.1, "polarisation_of_plasmon_and_onset": "along b", "lowest_plasmon_eV": 16.36, "interband_onset_eV": null, "reflectance_percent": {"450 nm": 57, "550 nm": 57, "633 nm": 56, "650 nm": 56}, "permittivity_at_633_nm": {"ε1": 20, "ε2": 31}, "interband_ε2": {"0.5 eV": 53, "0.75 eV": 37, "1 eV": 26, "1.25 eV": 27, "1.5 eV": 27, "2 eV": 31, "3 eV": 30, "5 eV": 16}, "colour_CIELAB": {"L*": 80, "a*": -1, "b*": 0, "C*": 1}, "sunlight_absorbed_by_an_opaque_piece_percent": 43, "daylight_through_a_10_nm_film_percent": 12, "width_of_hyperbolic_range_eV": 0.0, "absorption_of_a_small_sphere_in_water_um2_per_um3": {"400 to 700 nm": 6.7, "700 to 1350 nm": 3.0}, "mean_interband_ε2_from_800_to_2500_nm": 32}, "structure": {"cell": {"a": 4.318, "b": 6.704, "c": 12.855}, "sites": [["Ta", "2a", 0, 0, 0], ["Ta", "4i", 0, 0, 0.3545], ["Ta", "4j", 0.5, 0, 0.177], ["Ru", "4h", 0, 0.2775, 0.5], ["Ru", "8l", 0, 0.2322, 0.1702], ["Pd", "2d", 0.5, 0, 0.5]], "relaxed_in": "r²SCAN", "starting_structure": "a guess, made by putting other elements into a known structure and scaling its cell"}, "ground_state": {"method": "r²SCAN", "program": "dft", "energy_above_hull_meV_per_atom": 30, "magnetic_order": "none"}, "notes_on_the_results": {"notes": ["The free electrons' plasma energy is 2.48 eV (2.3 along a, 3.0 along b and 2.1 along c). The plasmon is given for light polarised along b, where the crystal conducts best. That polarisation's ε₁ first rises through zero at 0.57 eV, but with an ε₂ of 50 that is too damped to count as a plasmon. The lowest zero that is sharp, or has little loss, is the plasmon at 16.36 eV.", "Up to 8 eV, the mean ε₂ of the transitions between bands has a local peak of 33 at 2.3 eV. For light polarised along b, the ε₂ of the transitions between bands is already over 1 at 0.3 eV, the lowest energy that is looked at, so no onset is given. A clear window, in which it stays under 1 just above the plasmon, is looked for only where the plasmon lies under 5 eV.", "At 633 nm, depending on the polarisation, it reflects 55% along a, 56% along b and 57% along c, a contrast of 3 points by the unrounded values.", "The absorption of a small sphere of it in water has no strong, clear peak between 0.5 and 5 eV, but rises to 33 μm² per μm³ by 5 eV. The sphere's plasmon needs ε₁ near −3.5 and a small ε₂.", "From 3.20 eV to 3.54 eV, ε₁ is negative for one polarisation and positive for another, and that is the widest of several such stretches. But to count as hyperbolic it has to be larger in size than ε₂ in both, and no such range is 0.05 eV wide. Within that stretch it comes nearest at 3.43 eV, where ε is −1.6 + 27i along a, 1.9 + 30i along b and −2.2 + 31i along c."]}, "run_times": {"this_property": ["r²SCAN single point with independent-particle optics (12 atoms, 320 k-points, 160-point k-mesh for the optics, 208 bands, k·p interpolation between the k-points): 3.6 min on 4 vCPUs (AMD EPYC)."]}}